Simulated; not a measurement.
{"formula": "Ge0.75Pd0.25S", "space_group": "Pnma", "property": "random alloy", "of": {"alloy": "Ge1-xPdxS", "x": 0.25}, "method": {"name": "r²SCAN+rVV10 on a special quasirandom cell of 64 atoms, at 0 K and without the entropy of mixing; the gap is HSE06's without spin–orbit coupling, from that cell's highest filled level to its lowest empty one", "program": "The DFT code, and icet 4.0 for the arrangement", "known_error": "In our tests on nine compounds of Pd, Pt or Ir without moments, none an oxide, fluoride or chloride, HSE06 missed the measured gap by 0.3 eV on average, either way."}, "notes": ["The gap is that of one small arrangement, whose outermost levels may lie on a few atoms, so it can differ in a larger cell.", "The distances are means over each shared site's 3 nearest atoms in the structure that is given, and leave out any bond that the cell has formed since."], "caution": "Some of these results are doubtful; see the notes after them.", "values": {"band_gap_eV": 0.37, "mixing_energy_meV_per_atom": 54.5, "interaction_parameter_eV_per_shared_site": 0.581, "formation_energy_eV_per_atom": -0.221, "density_g_per_cm3": 4.73, "volume_Å3_per_atom": 19.86, "volume_above_vegards_law_percent": 1.0, "mean_lengths_of_the_given_structures_bonds_Å": {"Ge–S": 2.46, "Pd–S": 2.5}}, "structure": {"cell": {"a": 10.016, "b": 3.718, "c": 4.269}, "sites": [[{"Ge": 0.75, "Pd": 0.25}, "4c", 0.1154, 0.25, 0.1482], ["S", "4c", 0.3516, 0.25, 0.9997]], "relaxed_in": "r²SCAN+rVV10", "starting_structure": "one between the relaxed GeS and PdS, both begun in the structure of GeS, which is a measured one from the Crystallography Open Database"}, "ground_state": {"method": "r²SCAN+rVV10", "program": "dft", "energy_above_hull_meV_per_atom": 196}, "notes_on_the_results": {"notes": ["The cell didn't keep the structure that is given, since its atoms moved up to 1.0 Å from their sites, so its values are those of a distorted form.", "PdS relaxes far from this structure, into space group Fm-3m, and the mixing energy and Vegard's law are taken from that form.", "Among measured and predicted phases the hull is of GeS2 (I-42d), PdGeS (Pca2_1) and Ge, and lies 142 meV per atom below those end members.", "Neither end member was found to have moments, and the cell was calculated without spin. Another cell, which was started with parallel spins on Pd, gave a mixing energy of 54.5 meV per atom, at x = 0.25.", "The structure is the supercell's average, in GeS's symmetry, and the atoms lie up to 1.01 Å from its sites. A learned potential took the relaxation's first steps, and DFT finished it.", "The formation energy is relative to diamond Ge, fcc Pd (ferromagnetic in r²SCAN+rVV10, unlike the real metal; the moments lower that metal by about 10 meV per Pd atom) and orthorhombic S₈."]}, "run_times": {"this_property": ["r²SCAN+rVV10 single point (8 atoms, 60 k-points, spin-polarised): 9 s on 4 vCPUs (Intel Xeon 6975P-C).", "r²SCAN+rVV10 relaxation, 2 runs (8 atoms): 16 s (60 k-points, 9 steps) and 24 s (240 k-points, 7 steps) on 4 vCPUs (Intel Xeon 6975P-C).", "r²SCAN+rVV10 single point with band energies, 2 runs (8 atoms, 60 k-points): 5 s (bands at 14 k-points) and 10 s (bands at 100 k-points) on 4 vCPUs (Intel Xeon 6975P-C).", "The learned potential PET-MAD, first guess at the structure, which DFT may not use (8 atoms): 18 s on 4 vCPUs (AMD EPYC).", "r²SCAN+rVV10 single point, 14 runs: from 7 s (8 atoms, 270 k-points, light settings) to 19 s (8 atoms, 270 k-points, spin-polarised, light settings) on 4 vCPUs (AMD EPYC), summing to 3.1 min.", "r²SCAN+rVV10 single point, 7 runs: from 7 s (8 atoms, 270 k-points, spin-polarised, light settings) to 4.3 min (64 atoms, 96 k-points) on 16 vCPUs (AMD EPYC), summing to 8.8 min.", "r²SCAN+rVV10 relaxation, 9 runs: from 10 s (8 atoms, 294 k-points, 5 steps) to 6.1 min (64 atoms, 36 k-points, spin-polarised, 5 steps) on 16 vCPUs (AMD EPYC), summing to 15 min.", "r²SCAN+rVV10 relaxation (8 atoms, 120 k-points, 4 steps): 13 s on 4 vCPUs (AMD EPYC).", "r²SCAN+rVV10 single point with band energies (2 atoms, 11×11×11 k-mesh, bands at 1,028 k-points): 11 s on 4 vCPUs (AMD EPYC).", "r²SCAN+rVV10 single point with band energies, 2 runs (64 atoms, 3×3×3 k-mesh): 2.4 min (bands at 39 k-points) and 3.3 min (bands at 77 k-points) on 16 vCPUs (AMD EPYC).", "The learned potential PET-OMat, relaxations of the shaken end members, with the choice of their supercell (64 atoms): 41 s on 4 vCPUs (AMD EPYC).", "icet and the learned potential PET-OMat, search for a special quasirandom structure, and its relaxation to start DFT from (64 atoms): 87 s on 4 vCPUs (AMD EPYC).", "r²SCAN+rVV10 relaxation, unconverged, 3 runs (64 atoms, 36 k-points): from 5.6 min (7 steps) to 11 min (spin-polarised, 6 steps) on 16 vCPUs (AMD EPYC), summing to 26 min.", "HSE06 single point, 2 runs (64 atoms, 8 k-points): 2.1 min each on 32 vCPUs (AMD EPYC).", "HSE06 single point with band energies (64 atoms, 8 k-points, bands at 7 k-points): 6.0 min on 32 vCPUs (AMD EPYC).", "Together these used 21 vCPU-hours.", "Its runs, timed or not, include those on its pure end members."]}}